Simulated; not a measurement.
{"formula": "CeCuGe2", "space_group": "Cmcm", "property": "a calculation that gave no result", "of": {"calculation": "magnetocrystalline anisotropy", "settings": {"functional": "r2SCAN", "self-consistent": false}}, "method": {"name": "magnetocrystalline anisotropy, for the crystal as relaxed in r²SCAN", "program": "dft"}, "notes": ["The remaining notes are on the crystal's structure and ground state.", "r²SCAN leaves the 4f electron of trivalent Ce at the Fermi level, which can make an insulator a metal. A partly filled 4f shell has several states in r²SCAN, and a calculation can end in one that is up to 0.1 eV per atom above the lowest.", "r²SCAN can give a metal moments that are too large, or that the real one lacks, and can choose the wrong order."], "caution": "The crystal's structure or ground state is in some doubt; see the notes after the results.", "structure": {"cell": {"a": 4.356, "b": 16.944, "c": 4.245}, "sites": [["Ce", "4c", 0, 0.1065, 0.25], ["Cu", "4c", 0, 0.3215, 0.25], ["Ge", "4c", 0, 0.4611, 0.25], ["Ge", "4c", 0, 0.7512, 0.25]], "relaxed_in": "r²SCAN", "starting_structure": "a calculated one from the Materials Project"}, "ground_state": {"method": "r²SCAN", "program": "dft", "energy_above_hull_meV_per_atom": 0, "magnetic_order": "ferromagnetic", "kind_of_order_is_decided_in_this_method": false}, "notes_on_the_results": {"notes": ["The anisotropy is not settled, since the spins' response to spin–orbit coupling could not be solved.", "The remaining notes are on the crystal's structure and ground state.", "One compound that might be among its lowest competing phases, Ce₂CuGe₆ (structure by analogy, space group Cmce, with 36 atoms in its primitive cell), went uncalculated, so the energy above the hull may be too low.", "The magnetic order is undecided, since the lowest states are too close to rank with confidence.", "The magnetic order is in doubt, since the runs that ranked the orders may have filled the orbitals differently."]}, "run_times": {"this_calculation": ["r²SCAN single point with force-theorem magnetic anisotropy, stopped by an error (8 atoms, 288 k-points, spin-polarised): 48 s on 16 vCPUs (AMD EPYC)."]}}